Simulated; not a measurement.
{"formula": "Mn2WGe", "space_group": "I4/mmm", "property": "relaxed structure and formation energy", "method": {"name": "r²SCAN", "program": "our DFT code", "known_error": "On magnetic metals in our tests, it missed measured formation enthalpies by 0.08 eV per atom and volumes by 2% on average. Its competing phases and elements may have used any of our builds. Put on one zero, their energies agreed within 0.13 meV per atom in nine of ten, but about one magnetic run in fifty ended in another state."}, "notes": ["A learned potential took the relaxation's first steps, and DFT finished it. No distortion of lower symmetry was looked for, except any that an order of spins or orbitals brings, so the crystal may be unstable against one.", "The values with spin–orbit coupling rest on a further run, with no atom moved and the spins started along c. All the others leave it out. In our tests on six compounds, our DFT code and VASP differed by 0.01 eV per atom on average in the coupling's effect on the formation energy.", "The hull is built from a list of measured and predicted phases of these elements, in the same method. Most of those were relaxed by a learned potential and then loosely by DFT, which in a few left the potential's cell as it was.", "In our tests the cohesive energies of 22 transition metals missed by 0.4 eV per atom on average, and a compound carries its elements' errors in proportion.", "The states at the Fermi level are averaged over about 0.1 eV.", "Our list of phases has no other structure of this formula, so none was compared.", "r²SCAN can give a metal moments that are too large, or that the real one lacks, and can choose the wrong order.", "r²SCAN's large moments on Mn made several metals' volumes over 5% too large in our tests."], "caution": "Some of these results are doubtful; see the notes after them.", "values": {"formation_energy_eV_per_atom": 0.102, "energy_above_hull_meV_per_atom": 238, "cohesive_energy_eV_per_atom": 4.47, "band_gap_eV": 0.0, "states_at_fermi_level_per_eV_per_atom": 0.45, "unenhanced_sommerfeld_coefficient_mJ_per_K2_per_mol_of_atoms": 1.06, "density_g_per_cm3": 10.73, "volume_Å3_per_atom": 14.17, "magnetic_order": "antiferromagnetic", "kind_of_order_is_decided_in_this_method": true, "net_moment_μB_per_formula_unit": 0.0, "formation_energy_with_spin_orbit_eV_per_atom": 0.115, "band_gap_with_spin_orbit_eV": 0.0, "states_at_fermi_level_with_spin_orbit_per_eV_per_atom": 0.46, "dimensions_of_bonding": 3, "is_polar": false, "nearest_neighbours_Å": {"Mn–Mn": 2.64, "W–Ge": 2.64}, "neighbours": {"Mn": "4 Mn at 2.64 Å, 4 W at 2.76 Å and 4 Ge at 2.76 Å [cuboctahedron]", "W": "4 Ge at 2.64 Å and 8 Mn at 2.76 Å [cuboctahedron]", "Ge": "4 W at 2.64 Å and 8 Mn at 2.76 Å [cuboctahedron]"}, "shortest_distances_of_other_pairs_Å": {"W–W": 3.74, "Ge–Ge": 3.74}, "lowest_mixture_of_other_formulas": [{"formula": "Mn5Ge3", "space_group": "P6_3/mcm", "share_of_atoms": 0.4, "formation_energy_eV_per_atom": -0.193, "structure_is_from": "the Materials Project"}, {"formula": "Mn5Ge2", "space_group": "Ibam", "share_of_atoms": 0.35, "formation_energy_eV_per_atom": -0.169, "structure_is_from": "the Materials Project"}, {"formula": "W", "share_of_atoms": 0.25}], "energy_above_that_mixture_meV_per_atom": 238}, "structure": {"cell": {"a": 3.736, "c": 8.122}, "sites": [["Mn", "4d", 0, 0.5, 0.25], ["W", "2a", 0, 0, 0], ["Ge", "2b", 0, 0, 0.5]], "relaxed_in": "r²SCAN", "before_relaxation": {"source": "a calculated one from the Alexandria database", "space_group": "Fm-3m", "cell": {"a": 5.882}, "sites": [["Mn", "8c", 0.25, 0.25, 0.25], ["W", "4a", 0, 0, 0], ["Ge", "4b", 0.5, 0.5, 0.5]]}}, "notes_on_the_results": {"notes": ["The crystal's relaxation began in space group Fm-3m with 4 atoms in the primitive cell, and didn't keep that symmetry.", "The formation energy is relative to antiferromagnetic δ-Mn (lower in r²SCAN than its usual form), bcc W and diamond Ge.", "Against the structure on which the magnetic orders were first compared, the lowest one's relaxation strains the crystal by up to 24.3%."]}, "run_times": {"relaxation_and_ground_state": ["The learned potential PET-OMat, first guess at the structure, which DFT may not use (4 atoms): 13 s on 4 vCPUs (AMD EPYC).", "Our DFT code, r²SCAN single point, 5 runs (4 atoms, spin-polarised): from 7 s (6×6×6 k-mesh) to 14 s (864 k-points, light settings) on 4 vCPUs (Intel Xeon), summing to 47 s.", "Our DFT code, r²SCAN relaxation, 2 runs (4 atoms, spin-polarised, 6 steps): 11 s (9×9×9 k-mesh) and 12 s (8×8×8 k-mesh) on 4 vCPUs (Intel Xeon).", "Our DFT code, r²SCAN relaxation, 10 runs (spin-polarised): from 7 s (8 atoms, 384 k-points, 2 steps) to 16 s (4 atoms, 16×16×16 k-mesh, 5 steps) on 16 vCPUs, summing to 1.7 min.", "Our DFT code, r²SCAN single point, 20 runs (spin-polarised): from 5 s (4 atoms, 8×8×8 k-mesh, light settings) to 44 s (8 atoms, 432 k-points, light settings) on 4 vCPUs, summing to 5.5 min.", "Our DFT code, r²SCAN single point with band energies (8 atoms, 768 k-points, bands at 198 k-points, spin-polarised): 7 s on 16 vCPUs (AMD EPYC).", "Our DFT code, r²SCAN single point with density of states (8 atoms, 216 k-points, 1,728-point k-mesh for the density of states, spin-polarised): 7 s on 16 vCPUs (AMD EPYC).", "Our DFT code, r²SCAN+SOC single point with density of states (8 atoms, 216 k-points, 1,728-point k-mesh for the density of states): 22 s on 16 vCPUs (AMD EPYC).", "Together these used 65 vCPU-minutes."]}}